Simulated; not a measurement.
{"property": "adsorption energy", "adsorbate": "imidazole", "adsorbate_name": "imidazole", "adsorbate_formula": "C3H4N2", "surface": "bare β-Mo₂N(001)", "series": ["Adsorption of aromatic rings on bare β-Mo₂N(001), changing the ring"], "definition": "The energy of the slab with one adsorbate, less those of the relaxed clean slab and the free adsorbate, so that a negative one means binding. It has no zero-point, thermal or spin–orbit term.", "method": "Plane-wave PAW DFT, with a dipole correction and Gaussian smearing of 0.2 eV, extrapolated to none. r²SCAN+rVV10 relaxed the slabs at a cutoff of 570 eV with a shifted 2×2 mesh, and their energies are single points with a Γ-centred 3×3 mesh. rev-vdW-DF2 and vdW-DF2 each relaxed the lowest structure and its references again, with no search of its own (so a looser form may be lower in it) and with the slab scaled to its own lattice, at 510 eV (570 for vdW-DF2). The free adsorbate is in a box, at Γ with 0.01 eV of smearing, relaxed from a conformer that the learned potential OrbMol chose. The DFT code's cutoffs are the middle of a smooth edge, and its single points have its search for lower electronic states. The slab's runs have no spin, though r²SCAN+rVV10 would lower the clean one's free energy at this smearing by 0.04 eV by making it magnetic, which is probably an artefact.", "slab": "The slab was cut from the bulk crystal, with 4 atomic layers. The lowest 2 are held at the bulk's places. The best arrangements from annealing with the learned potential PET-MAD-S were at most 0.01 eV lower in DFT. Its cell has 64 Mo and 32 N, and one adsorbate on one side, which is 0.69 per nm².", "search": "The learned potential PET-MAD with D3 and another learned potential proposed poses from 240 starts and 48 further moves. DFT took a few steps in 10 trials, and went on to relax 4. The search was for the whole molecule, and didn't look for its reactions, whose products may lie much lower. Starts were put in contact, so a barrier may lie between the gas and a structure here.", "known_errors": "Against 5 measured energies of small molecules on RuO₂, IrO₂ and TiN, r²SCAN+rVV10 failed our check. It missed them by 0.47 eV on average (41% of their mean), mostly binding too strongly. The other methods' errors in the energies were 31% in rev-vdW-DF2, 17% in vdW-DF2 and 36% in RPBE. Against the RPA on its own structures, on Cu, Ru, Mo and TiN, r²SCAN+rVV10 bound molecules more strongly by 0.42 eV on average (44%, in 38 cases), and atoms and radicals by 0.45 eV (12%, in 17). rev-vdW-DF2 did so by 21% and 13%. In 70 random cases, two searches that were at least as thorough as this one differed by over 0.05 eV in five (by up to 1.2 eV, or about 50%), and in a sixth only one of them found a minimum with the molecule whole. So a lower structure is missed in a few per cent or more. In 25 cases, 1.3 to 2 times the area moved the energy by 0.02 eV on average (1%), and 0.19 at most. On ten metallic faces two more held layers moved CO's and O's energies by 0.06 eV on average (2%), and by 0.13 at most.", "notes": ["The energies here count from a higher, metastable form."], "adsorption_energy_eV": {"r²SCAN+rVV10": -2.27, "rev-vdW-DF2": -2.08, "vdW-DF2": -1.04}, "agreement": "The 3 functionals agree on the sign. They span 1.23 eV, or 54% of r²SCAN+rVV10's value.", "log10_of_the_desorption_rate_per_s": {"about": "Only an estimate, which takes the binding energy for the barrier. Its prefactor of 1e16 per second is assumed, and could be off by two or three powers of ten. Each 0.1 eV of error in the energy is about another, and r²SCAN+rVV10 mostly binds too strongly, so the true rate is probably higher, and may lie outside the range. A reaction may come first.", "150 °C": {"r²SCAN+rVV10": -11, "range_over_the_functionals": [-11, 4]}, "300 °C": {"r²SCAN+rVV10": -4, "range_over_the_functionals": [-4, 7]}}, "in_r²SCAN+rVV10": {"geometry": {"about": "A bond here is a distance within 0.4 Å of the sum of two covalent radii, or 0.3 Å with H.", "binding": "1 of its N is bonded to 2 Mo of the surface; 2 of its C are each bonded to 1 Mo of the surface; 1 of its C is bonded to 2 Mo of the surface; 1 of its H is bonded to 1 Mo of the surface.", "bonds_to_the_surface": {"adsorbate N (which had bonds to 2 C) to surface Mo (which had 3 N among its neighbours)": {"ang": [2.14], "bond_index_ICOBI": [0.51]}, "adsorbate C (which had bonds to 1 H and 2 N) to surface Mo (which had 2 N among its neighbours)": {"ang": [2.25], "bond_index_ICOBI": [0.51]}, "adsorbate C (which had bonds to 1 C, 1 H and 1 N) to surface Mo (which had 3 N among its neighbours)": {"ang": [2.27, 2.29], "bond_index_ICOBI": [0.35, 0.49]}, "adsorbate C (which had bonds to 1 C, 1 H and 1 N) to surface Mo (which had 2 N among its neighbours)": {"ang": [2.34], "bond_index_ICOBI": [0.3]}, "adsorbate N (which had bonds to 2 C) to surface Mo (which had 2 N among its neighbours)": {"ang": [2.37], "bond_index_ICOBI": [0.24]}, "adsorbate H (which had bonds to 1 C) to surface Mo (which had 2 N among its neighbours)": {"ang": [2.07], "bond_index_ICOBI": [0.09]}}, "height_of_its_lowest_N_over_the_outermost_Mo_and_N_ang": 1.47, "its_most_changed_bonds_free_and_adsorbed_ang": {"C–N": [[1.311, 1.402], [1.361, 1.421], [1.372, 1.428], [1.374, 1.429]], "C–C": [[1.368, 1.448]], "C–H": [[1.078, 1.141], [1.076, 1.083], [1.078, 1.085]]}, "largest_move_in_the_slab_but_for_H_ang": {"Mo": 0.18}, "shortest_distance_to_its_periodic_images_ang": 7.9}, "parts_of_the_energy_eV": {"straining_the_slab": 0.6, "straining_the_adsorbate": 1.97, "joining_the_two_in_those_shapes": -4.84}, "rVV10's_term_within_the_whole_eV": -0.54, "bader_charges_e": {"net_on_the_adsorbate's_atoms": -0.93, "at_its_closest_bonds_before_and_after": {"adsorbate C (which had bonds to 1 H and 2 N)": [1.07, 0.6], "surface Mo (which had 3 N among its neighbours)": [0.94, 1.14], "adsorbate C (which had bonds to 1 C, 1 H and 1 N)": [0.46, 0.07], "adsorbate N (which had bonds to 2 C)": [-1.19, -1.18]}}, "dipole_of_the_free_adsorbate_debye": 3.76, "work_function_clean_and_covered_eV": [3.79, 3.63], "d_band_centre_of_the_clean_site_from_the_fermi_level_eV": {"Mo": -0.35}, "other_relaxed_structures": [{"binding": "2 of its N are each bonded to 1 Mo of the surface; 2 of its C are each bonded to 1 Mo of the surface.", "closest_bonds": ["adsorbate N (which had bonds to 2 C) to surface Mo (which had 3 N among its neighbours), 2.16 Å", "adsorbate C (which had bonds to 1 H and 2 N) to surface Mo (which had 2 N among its neighbours), 2.23 Å"], "energy_from_the_same_zero_eV": -2.21}, {"binding": "2 of its C are each bonded to 1 Mo of the surface; 1 of its C is bonded to 2 Mo of the surface; 1 of its N is bonded to 2 Mo of the surface; 1 of its H is bonded to 1 Mo of the surface.", "closest_bonds": ["adsorbate C (which had bonds to 1 H and 2 N) to surface Mo (which had 3 N among its neighbours), 2.24 Å", "adsorbate C (which had bonds to 1 C, 1 H and 1 N) to surface Mo (which had 3 N among its neighbours), 2.24 Å"], "energy_from_the_same_zero_eV": -2.18}, {"binding": "1 of its N is bonded to 1 Mo of the surface.", "closest_bonds": ["adsorbate N (which had bonds to 2 C) to surface Mo (which had 3 N among its neighbours), 2.22 Å"], "energy_from_the_same_zero_eV": -1.6}], "structure": {"about": "In Å, from the slab's nearest atom, with z along the outward normal.", "cell_ang": [[12.014, 0.0, 0.0], [0.0, 12.014, 0.0], [0.0, 0.0, 27.0]], "adsorbate": ["C 1.36 0.82 1.72", "C 2.58 0.43 2.41", "N 3.09 1.64 2.95", "C 2.46 2.73 2.28", "N 1.29 2.24 1.69", "H 0.39 0.28 2.01", "H 2.63 -0.45 3.04", "H 4.10 1.71 3.03", "H 2.42 3.68 2.81"], "nearest_atoms_of_the_slab": ["Mo 0.00 0.00 0.00", "Mo 0.01 2.88 0.10", "Mo 2.89 2.95 0.08", "Mo 2.86 0.10 0.17", "N 4.52 1.48 0.32", "N 1.44 4.59 0.25", "N 1.47 -1.63 0.28", "N -1.59 1.47 0.36", "Mo 1.44 1.46 -1.74", "Mo 3.00 6.07 0.06", "Mo 6.00 3.01 0.07"]}}, "as_the_other_functionals_relaxed_it": {"rev-vdW-DF2": {"lattice_longer_by_percent": 0.3, "bond_from_its_N_to_Mo_ang": 2.14}, "vdW-DF2": {"lattice_longer_by_percent": 2.9, "binding": "1 of its N is bonded to 2 Mo of the surface; 2 of its C are each bonded to 1 Mo of the surface; 1 of its C is bonded to 2 Mo of the surface.", "bond_from_its_N_to_Mo_ang": 2.21}}, "orbital_levels_from_the_vacuum_eV": {"about": "An empty level within 1.2 eV of the vacuum is left out.", "r²SCAN+rVV10": {"free_adsorbate": {"highest_filled": -5.85}}}, "runs_below": "They are those on the slab with its adsorbate, and any that ran out of memory. The references' had like inputs, and are left out with their warnings. The first steps were stopped after six on purpose, which the DFT code can call a failure.", "run_times": ["relaxations with a learned potential, and not DFT (105 atoms): 25 s on one shared H100.", "search for poses with the learned potential PET-MAD-S 1.6.0 and D3 (105 atoms): 596 s on 16 vCPUs (Intel Xeon).", "r²SCAN+rVV10 first steps from several poses in the DFT code, 3 runs (105 atoms): 691 to 1,440 s each on 8 vCPUs (AMD EPYC).", "r²SCAN+rVV10 relaxation, 4 runs (105 atoms): 214 to 542 s each on 8 vCPUs (AMD EPYC).", "r²SCAN+rVV10 single point, 4 runs (105 atoms): 241 to 796 s each on 16 vCPUs (AMD EPYC, Intel Xeon).", "rev-vdW-DF2 relaxation (105 atoms): 410 s on 8 vCPUs (Intel Xeon).", "rev-vdW-DF2 single point (105 atoms): 68 s on 16 vCPUs (AMD EPYC).", "vdW-DF2 relaxation (105 atoms): 481 s on 8 vCPUs (AMD EPYC).", "vdW-DF2 single point (105 atoms): 204 s on 16 vCPUs (AMD EPYC)."]}